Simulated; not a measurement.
{"formula": "Cu2OF2", "space_group": "Ibam", "property": "altermagnetism and spin splitting", "method": {"name": "r²SCAN+U (U = 3 eV on Cu)", "program": "dft", "known_error": "Its classing of a given order agreed with a second analysis for all 137 antiferromagnets in our tests, and r²SCAN overstated the largest splitting by 40% in the one metal that we set against photoemission (Yang et al., arXiv:2405.12575)."}, "notes": ["A mean splitting is over a k-mesh with points where symmetry allows no splitting, which in our tests made it typically 5% too low, and can hide most of a small one.", "The remaining notes are on the crystal's structure and ground state.", "In our tests on five chlorides and bromides, the gap in r²SCAN with a U was up to 1.5 eV too narrow. We have tested no fluoride, whose gap may be several eV too narrow.", "r²SCAN+U can choose the wrong magnetic order, or give one to a crystal that really has none."], "caution": "The crystal's structure or ground state is in some doubt; see the notes after the results.", "structure": {"cell": {"a": 4.991, "b": 8.763, "c": 5.116}, "sites": [["Cu", "8j", 0.215, 0.1051, 0], ["O", "4a", 0, 0, 0.25], ["F", "8j", 0.0907, 0.3356, 0]], "relaxed_in": "r²SCAN+U (U = 3 eV on Cu)", "starting_structure": "a calculated one from the Open Quantum Materials Database"}, "values": {"is_altermagnet": true, "largest_spin_moment_within_a_sphere_μB": 0.69, "wave_type": "d", "mean_splitting_in_the_top_1_eV_of_filled_states_eV": 0.059, "mean_splitting_in_the_bottom_1_eV_of_empty_states_eV": 0.007, "largest_splitting_in_those_filled_states_eV": 0.334, "is_clearly_below_other_sorts_of_order": true, "best_other_order_less_best_altermagnet_meV_per_magnetic_atom": 0.9}, "ground_state": {"method": "r²SCAN+U", "program": "dft", "energy_above_hull_meV_per_atom": 212, "magnetic_order": "antiferromagnetic"}, "notes_on_the_results": {"notes": ["In the calculated order, spins are parallel out to 2.83 Å, and opposed in all of the Cu–Cu pairs at 3.15 Å and in all at 3.34 Å. The real crystal's pattern can be another.", "It is an altermagnet, of d-wave type. No translation or inversion takes one spin's atoms to the other's, but a twofold rotation does. So the two spins' bands are split, with a sign that changes across two surfaces through Γ. Of the orders that were searched, the best that isn't an altermagnet lies 0.9 meV per Cu higher. That compares the best order of each sort on the structure and k-points of the search's rougher runs, and so leaves out what each gains by relaxing. An order that alternates from cell to cell is no altermagnet. For each of the 4 distinct ways to double the cell, the one that is most like this order was also run, with no atom moved from this order's own relaxed structure. The lowest of those, which alternates across the (010) planes, lies 0.9 meV per Cu higher. The energy that is given for the best other order counts the lowest of the doubled cells too.", "The splittings leave out spin–orbit coupling, and are between each band and the same band of the other spin at its k-point. The largest splitting found in the top 1 eV of the filled states is 0.33 eV, between −1.10 and −0.77 eV from the valence top, at a point near k = (0.42, 0.37, 0.25). Bands are paired in order of energy, which understates a splitting where they cross. Here k is in the reciprocal axes of the conventional cell.", "The remaining notes are on the crystal's structure and ground state.", "Started from a learned potential's guess instead, DFT relaxes the crystal into another form, with space group Ibam and 11.01 Å³ per atom, which is 195 meV per atom lower.", "The crystal lies 212 meV per atom above another structure of this formula, one from our own calculations in space group C2/c."]}, "run_times": {"this_property": ["r²SCAN+U single point (10 atoms, 6×6×6 k-mesh, spin-polarised): 20 s on 4 vCPUs (AMD EPYC).", "r²SCAN+U single point, 4 runs (20 atoms, 108 k-points, spin-polarised): 9 to 19 s each on 16 vCPUs (AMD EPYC), summing to 56 s.", "Together these used 16 vCPU-minutes."]}}